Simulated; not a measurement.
{"material": "amorphous TiZnO₃ on GaN", "family": "amorphous insulators on GaN and silicon carbide", "design": {"channel": "GaN", "host": "Ti", "guest": "Zn", "share": 0.5, "nitrogen": 0}, "what": "one periodic stack of amorphous TiZnO₃ and GaN(0001), with two interfaces", "formula": "Ga120Ti24Zn24H18N120O81", "method": "Quenched from the melt with the learned potential PET-MAD, and partly relaxed in r²SCAN with the channel's inner planes held. The barriers use this stack's line-up, HSE06 edges for the channel, and dielectric-dependent PBE0 edges for the vibrating glass. The channel is two mirrored halves, whose backs are capped with hydrogen and face each other across a gap.", "check_against_measurements": {"summary": "Barriers for holes were compared with 18 photoemission values from three groups, mostly of simple oxides on GaN. A change of insulator within one group's values was 0.63 eV off, against 1.03 eV for predicting no change, but among the metal oxides alone it was hardly better than predicting no change. Barriers for electrons failed the same check (1.6 eV off, no better than no change), and oxynitrides, the interface's own dipole and the other properties are unchecked.", "properties": {"barrier for holes": {"bar": "missed, with an error in a change of 0.63 eV, where 0.5 was allowed and predicting no change gives 1.03", "least_change_taken_as_resolved": "0.65 eV"}}, "failed": {"barrier for electrons": "an error in a change of 1.63 eV, against a bar of 0.50 and 1.60 for predicting no change"}}, "known_limit": "Against 12 measured cases on GaN and SiC, ten of this method's conduction edges were within about 0.8 eV, as often high as low. MgO's was about 3 eV too low, and that of an oxide of Al and Ti 1.5 eV too high. So a change in the barrier for electrons between insulators was no better than predicting none.", "caveats": ["By our own rule, a cell is partly crystallised if its cations' strongest Bragg peak is over half a perfect crystal's. Glassy ones have 0.15 to 0.4 of it, and some lie between.", "The hybrid's gaps of these glasses can miss those of real films by about 2 eV either way. Silica's is 9.9 eV against a measured 8.9 (Afanas'ev and Stesmans, 2000), and MgO's barriers on GaN are 2.3 eV for holes and 0.1 for electrons, against a measured 1.2 and 2.8 (Supardan and colleagues, 2019)."], "against_photoemission": "This very pair wasn't compared. In the check's TiO₂ on GaN, the insulator's conduction edge over the channel's valence edge is 0.53 eV above one group's measured value, and the barrier for holes is 0.34 eV above one group's measured value. In the check's ZnO on GaN, the barrier for holes is 0.71 eV below one group's measured value. This design may miss by another amount.", "quench_ps": 14.1, "partly_crystallised": false, "strongest_bragg_peak_of_the_cations": 0.347, "barriers_ev": {"electrons": 1.007, "holes": 0.718}, "r2scan_gap_at_one_k_point_ev": 2.367, "largest_force_left_ev_angstrom": 0.049, "structure_from_learned_potential": {"lattice_angstrom": [[9.567, 5.524, 0.0], [-9.567, 5.524, 0.0], [0.0, 0.0, 46.154]], "sites_fractional": [["Ga", 0.9997, 0.503, 0.6073], ["Ga", 0.1676, 0.8323, 0.607], ["Ga", 0.9994, 0.003, 0.6061], ["Ga", 0.1711, 0.3378, 0.6098], ["Ga", 0.3305, 0.6664, 0.6065], ["Ga", 0.3353, 0.1677, 0.6096], ["Ga", 0.5035, 0.5041, 0.6067], ["Ga", 0.6681, 0.84, 0.6089], ["Ga", 0.4987, 0.9995, 0.6093], ["Ga", 0.668, 0.3348, 0.6063], ["Ga", 0.8341, 0.6702, 0.6079], ["Ga", 0.8372, 0.1685, 0.6074], ["N", 0.1651, 0.6666, 0.5927], ["N", 0.3341, 0.0014, 0.5944], ["N", 0.1697, 0.1694, 0.5949], ["N", 0.3358, 0.5025, 0.5934], ["N", 0.4991, 0.8346, 0.5945], ["N", 0.5003, 0.3337, 0.5942], ["N", 0.6704, 0.6736, 0.5941], ["N", 0.8333, 0.0022, 0.5928], ["N", 0.6671, 0.1659, 0.5945], ["N", 0.8328, 0.5035, 0.5934], ["N", 0.0011, 0.8351, 0.5941], ["N", 0.0031, 0.337, 0.5948], ["Ga", 0.1665, 0.6666, 0.5511], ["Ga", 0.3339, 0.0006, 0.5521], ["Ga", 0.1679, 0.1677, 0.5522], ["Ga", 0.3333, 0.5, 0.5516], ["Ga", 0.5002, 0.8338, 0.552], ["Ga", 0.4995, 0.333, 0.5518], ["Ga", 0.6674, 0.6681, 0.5519], ["Ga", 0.8328, 0.9999, 0.5512], ["Ga", 0.6665, 0.1659, 0.5519], ["Ga", 0.8335, 0.5008, 0.5514], ["Ga", 0.0001, 0.8332, 0.5516], ["Ga", 0.001, 0.3339, 0.5521], ["N", 0.0, 0.5, 0.5378], ["N", 0.1667, 0.8333, 0.5378], ["N", 0.0, 0.0, 0.5378], ["N", 0.1667, 0.3333, 0.5378], ["N", 0.3333, 0.6667, 0.5378], ["N", 0.3333, 0.1667, 0.5378], ["N", 0.5, 0.5, 0.5378], ["N", 0.6667, 0.8333, 0.5378], ["N", 0.5, 0.0, 0.5378], ["N", 0.6667, 0.3333, 0.5378], ["N", 0.8333, 0.6667, 0.5378], ["N", 0.8333, 0.1667, 0.5378], ["Ga", 0.0, 0.5, 0.4954], ["Ga", 0.1667, 0.8333, 0.4954], ["Ga", 0.0, 0.0, 0.4954], ["Ga", 0.1667, 0.3333, 0.4954], ["Ga", 0.3333, 0.6667, 0.4954], ["Ga", 0.3333, 0.1667, 0.4954], ["Ga", 0.5, 0.5, 0.4954], ["Ga", 0.6667, 0.8333, 0.4954], ["Ga", 0.5, 0.0, 0.4954], ["Ga", 0.6667, 0.3333, 0.4954], ["Ga", 0.8333, 0.6667, 0.4954], ["Ga", 0.8333, 0.1667, 0.4954], ["N", 0.1667, 0.6667, 0.4815], ["N", 0.3333, 1.0, 0.4815], ["N", 0.1667, 0.1667, 0.4815], ["N", 0.3333, 0.5, 0.4815], ["N", 0.5, 0.8333, 0.4815], ["N", 0.5, 0.3333, 0.4815], ["N", 0.6667, 0.6667, 0.4815], ["N", 0.8333, 1.0, 0.4815], ["N", 0.6667, 0.1667, 0.4815], ["N", 0.8333, 0.5, 0.4815], ["N", 0.0, 0.8333, 0.4815], ["N", 1.0, 0.3333, 0.4815], ["Ga", 0.1667, 0.6667, 0.4391], ["Ga", 0.3333, 1.0, 0.4391], ["Ga", 0.1667, 0.1667, 0.4391], ["Ga", 0.3333, 0.5, 0.4391], ["Ga", 0.5, 0.8333, 0.4391], ["Ga", 0.5, 0.3333, 0.4391], ["Ga", 0.6667, 0.6667, 0.4391], ["Ga", 0.8333, 1.0, 0.4391], ["Ga", 0.6667, 0.1667, 0.4391], ["Ga", 0.8333, 0.5, 0.4391], ["Ga", 0.0, 0.8333, 0.4391], ["Ga", 1.0, 0.3333, 0.4391], ["N", 0.0, 0.5, 0.4252], ["N", 0.1667, 0.8333, 0.4252], ["N", 0.0, 0.0, 0.4252], ["N", 0.1667, 0.3333, 0.4252], ["N", 0.3333, 0.6667, 0.4252], ["N", 0.3333, 0.1667, 0.4252], ["N", 0.5, 0.5, 0.4252], ["N", 0.6667, 0.8333, 0.4252], ["N", 0.5, 0.0, 0.4252], ["N", 0.6667, 0.3333, 0.4252], ["N", 0.8333, 0.6667, 0.4252], ["N", 0.8333, 0.1667, 0.4252], ["Ga", 0.0, 0.5, 0.3828], ["Ga", 0.1667, 0.8333, 0.3828], ["Ga", 0.0, 0.0, 0.3828], ["Ga", 0.1667, 0.3333, 0.3828], ["Ga", 0.3333, 0.6667, 0.3828], ["Ga", 0.3333, 0.1667, 0.3828], ["Ga", 0.5, 0.5, 0.3828], ["Ga", 0.6667, 0.8333, 0.3828], ["Ga", 0.5, 0.0, 0.3828], ["Ga", 0.6667, 0.3333, 0.3828], ["Ga", 0.8333, 0.6667, 0.3828], ["Ga", 0.8333, 0.1667, 0.3828], ["N", 0.1667, 0.6667, 0.369], ["N", 0.3333, 1.0, 0.369], ["N", 0.1667, 0.1667, 0.369], ["N", 0.3333, 0.5, 0.369], ["N", 0.5, 0.8333, 0.369], ["N", 0.5, 0.3333, 0.369], ["N", 0.6667, 0.6667, 0.369], ["N", 0.8333, 1.0, 0.369], ["N", 0.6667, 0.1667, 0.369], ["N", 0.8333, 0.5, 0.369], ["N", 0.0, 0.8333, 0.369], ["N", 1.0, 0.3333, 0.369], ["H", 0.3333, 1.0, 0.3469], ["H", 0.1667, 0.1667, 0.3469], ["H", 0.3333, 0.5, 0.3469], ["H", 0.5, 0.8333, 0.3469], ["H", 0.6667, 0.6667, 0.3469], ["H", 0.6667, 0.1667, 0.3469], ["H", 0.8333, 0.5, 0.3469], ["H", 0.0, 0.8333, 0.3469], ["H", 1.0, 0.3333, 0.3469], ["Ga", 0.9992, 0.4965, 0.0], ["Ga", 0.163, 0.83, 0.0018], ["Ga", 0.9961, 0.9978, 0.9999], ["Ga", 0.1629, 0.33, 1.0], ["Ga", 0.3281, 0.6673, 0.999], ["Ga", 0.3324, 0.1664, 0.9996], ["Ga", 0.4996, 0.4993, 1.0], ["Ga", 0.6661, 0.8303, 0.0003], ["Ga", 0.5016, 0.0025, 0.0002], ["Ga", 0.6655, 0.3357, 0.9998], ["Ga", 0.8342, 0.6671, 0.0], ["Ga", 0.831, 0.1681, 0.0012], ["N", 0.1636, 0.6631, 0.0146], ["N", 0.3321, 0.9989, 0.0134], ["N", 0.1643, 0.1641, 0.0133], ["N", 0.3305, 0.4997, 0.0125], ["N", 0.4987, 0.8321, 0.0131], ["N", 0.4975, 0.3326, 0.0139], ["N", 0.6669, 0.6654, 0.014], ["N", 0.8306, 0.9994, 0.0137], ["N", 0.6658, 0.1698, 0.0145], ["N", 0.8343, 0.5012, 0.0135], ["N", 0.9981, 0.8339, 0.0143], ["N", 0.9991, 0.3315, 0.0147], ["Ga", 0.1664, 0.6657, 0.0565], ["Ga", 0.3336, 0.0003, 0.0561], ["Ga", 0.1665, 0.1663, 0.0559], ["Ga", 0.3329, 0.5001, 0.0556], ["Ga", 0.4998, 0.8331, 0.0558], ["Ga", 0.4999, 0.3332, 0.0561], ["Ga", 0.6669, 0.6664, 0.0563], ["Ga", 0.8332, 1.0, 0.0562], ["Ga", 0.6666, 0.1674, 0.0564], ["Ga", 0.8337, 0.5002, 0.056], ["Ga", 0.9995, 0.8334, 0.0565], ["Ga", 0.0001, 0.3333, 0.0566], ["N", 0.0, 0.5, 0.0701], ["N", 0.1667, 0.8333, 0.0701], ["N", 0.0, 0.0, 0.0701], ["N", 0.1667, 0.3333, 0.0701], ["N", 0.3333, 0.6667, 0.0701], ["N", 0.3333, 0.1667, 0.0701], ["N", 0.5, 0.5, 0.0701], ["N", 0.6667, 0.8333, 0.0701], ["N", 0.5, 0.0, 0.0701], ["N", 0.6667, 0.3333, 0.0701], ["N", 0.8333, 0.6667, 0.0701], ["N", 0.8333, 0.1667, 0.0701], ["Ga", 0.0, 0.5, 0.1125], ["Ga", 0.1667, 0.8333, 0.1125], ["Ga", 0.0, 0.0, 0.1125], ["Ga", 0.1667, 0.3333, 0.1125], ["Ga", 0.3333, 0.6667, 0.1125], ["Ga", 0.3333, 0.1667, 0.1125], ["Ga", 0.5, 0.5, 0.1125], ["Ga", 0.6667, 0.8333, 0.1125], ["Ga", 0.5, 0.0, 0.1125], ["Ga", 0.6667, 0.3333, 0.1125], ["Ga", 0.8333, 0.6667, 0.1125], ["Ga", 0.8333, 0.1667, 0.1125], ["N", 0.1667, 0.6667, 0.1264], ["N", 0.3333, 1.0, 0.1264], ["N", 0.1667, 0.1667, 0.1264], ["N", 0.3333, 0.5, 0.1264], ["N", 0.5, 0.8333, 0.1264], ["N", 0.5, 0.3333, 0.1264], ["N", 0.6667, 0.6667, 0.1264], ["N", 0.8333, 1.0, 0.1264], ["N", 0.6667, 0.1667, 0.1264], ["N", 0.8333, 0.5, 0.1264], ["N", 0.0, 0.8333, 0.1264], ["N", 1.0, 0.3333, 0.1264], ["Ga", 0.1667, 0.6667, 0.1688], ["Ga", 0.3333, 1.0, 0.1688], ["Ga", 0.1667, 0.1667, 0.1688], ["Ga", 0.3333, 0.5, 0.1688], ["Ga", 0.5, 0.8333, 0.1688], ["Ga", 0.5, 0.3333, 0.1688], ["Ga", 0.6667, 0.6667, 0.1688], ["Ga", 0.8333, 1.0, 0.1688], ["Ga", 0.6667, 0.1667, 0.1688], ["Ga", 0.8333, 0.5, 0.1688], ["Ga", 0.0, 0.8333, 0.1688], ["Ga", 1.0, 0.3333, 0.1688], ["N", 0.0, 0.5, 0.1827], ["N", 0.1667, 0.8333, 0.1827], ["N", 0.0, 0.0, 0.1827], ["N", 0.1667, 0.3333, 0.1827], ["N", 0.3333, 0.6667, 0.1827], ["N", 0.3333, 0.1667, 0.1827], ["N", 0.5, 0.5, 0.1827], ["N", 0.6667, 0.8333, 0.1827], ["N", 0.5, 0.0, 0.1827], ["N", 0.6667, 0.3333, 0.1827], ["N", 0.8333, 0.6667, 0.1827], ["N", 0.8333, 0.1667, 0.1827], ["Ga", 0.0, 0.5, 0.2251], ["Ga", 0.1667, 0.8333, 0.2251], ["Ga", 0.0, 0.0, 0.2251], ["Ga", 0.1667, 0.3333, 0.2251], ["Ga", 0.3333, 0.6667, 0.2251], ["Ga", 0.3333, 0.1667, 0.2251], ["Ga", 0.5, 0.5, 0.2251], ["Ga", 0.6667, 0.8333, 0.2251], ["Ga", 0.5, 0.0, 0.2251], ["Ga", 0.6667, 0.3333, 0.2251], ["Ga", 0.8333, 0.6667, 0.2251], ["Ga", 0.8333, 0.1667, 0.2251], ["N", 0.1667, 0.6667, 0.239], ["N", 0.3333, 1.0, 0.239], ["N", 0.1667, 0.1667, 0.239], ["N", 0.3333, 0.5, 0.239], ["N", 0.5, 0.8333, 0.239], ["N", 0.5, 0.3333, 0.239], ["N", 0.6667, 0.6667, 0.239], ["N", 0.8333, 1.0, 0.239], ["N", 0.6667, 0.1667, 0.239], ["N", 0.8333, 0.5, 0.239], ["N", 0.0, 0.8333, 0.239], ["N", 1.0, 0.3333, 0.239], ["H", 0.3333, 1.0, 0.2611], ["H", 0.1667, 0.1667, 0.2611], ["H", 0.3333, 0.5, 0.2611], ["H", 0.5, 0.8333, 0.2611], ["H", 0.6667, 0.6667, 0.2611], ["H", 0.6667, 0.1667, 0.2611], ["H", 0.8333, 0.5, 0.2611], ["H", 0.0, 0.8333, 0.2611], ["H", 1.0, 0.3333, 0.2611], ["O", 0.3023, 0.6561, 0.6463], ["Zn", 0.8943, 0.8665, 0.872], ["O", 0.3609, 0.1634, 0.6497], ["Ti", 0.1824, 0.726, 0.7785], ["O", 0.6617, 0.9181, 0.8609], ["O", 0.1778, 0.4227, 0.8007], ["O", 0.7857, 0.004, 0.7485], ["O", 0.3742, 0.5424, 0.7498], ["Zn", 0.846, 0.5158, 0.9389], ["O", 0.8426, 0.1574, 0.6475], ["O", 0.6907, 0.5091, 0.9119], ["O", 0.5269, 0.9741, 0.7428], ["Ti", 0.5217, 0.1937, 0.8732], ["O", 0.1482, 0.8004, 0.9625], ["Zn", 0.1584, 0.1473, 0.9417], ["Zn", 0.6712, 0.6895, 0.6688], ["O", 0.1283, 0.4983, 0.6956], ["Zn", 0.6778, 0.168, 0.6648], ["O", 0.6932, 0.3926, 0.8016], ["O", 0.1128, 0.4107, 0.9069], ["O", 0.31, 0.7947, 0.8057], ["O", 0.8577, 0.4867, 0.8608], ["O", 0.1664, 0.8249, 0.6471], ["O", 0.544, 0.5991, 0.8584], ["O", 0.1065, 0.5603, 0.8505], ["Zn", 0.0896, 0.8179, 0.7229], ["O", 0.8458, 0.705, 0.8493], ["Ti", 0.329, 0.0039, 0.6743], ["O", 0.1248, 0.2949, 0.9599], ["O", 0.4436, 0.1005, 0.7021], ["O", 0.2361, 0.868, 0.7521], ["Ti", 0.6899, 0.4089, 0.726], ["O", 0.6665, 0.3582, 0.9601], ["O", 0.6599, 0.0569, 0.9083], ["O", 0.6736, 0.858, 0.6488], ["O", 0.9436, 0.0523, 0.8616], ["O", 0.6566, 0.484, 0.6922], ["Zn", 0.4073, 0.4081, 0.843], ["Ti", 0.1734, 0.6704, 0.6724], ["O", 0.8533, 0.5239, 0.7442], ["Ti", 0.9805, 0.4621, 0.8871], ["O", 0.733, 0.7949, 0.9044], ["O", 0.923, 0.3538, 0.8061], ["Ti", 0.5852, 0.7494, 0.8801], ["O", 0.5465, 0.4147, 0.7477], ["Zn", 0.3842, 0.0482, 0.9396], ["O", 0.6964, 0.3418, 0.6465], ["Zn", 0.7692, 0.3231, 0.8321], ["O", 0.4301, 0.6848, 0.9038], ["Ti", 0.8673, 0.8255, 0.9363], ["Zn", 0.5184, 0.8543, 0.6768], ["O", 0.4438, 0.1267, 0.7825], ["Zn", 0.0132, 0.308, 0.7726], ["O", 0.818, 0.8614, 0.6938], ["Ti", 0.086, 0.4041, 0.8335], ["O", 0.702, 0.0503, 0.6948], ["O", 0.0145, 0.6535, 0.6971], ["Zn", 0.6937, 0.5375, 0.8699], ["Ti", 0.9915, 0.4755, 0.7232], ["O", 0.8481, 0.6797, 0.9592], ["O", 0.6686, 0.1732, 0.8584], ["Zn", 0.6738, 0.2135, 0.9362], ["O", 0.5063, 0.6772, 0.6933], ["Ti", 0.1242, 0.1038, 0.7306], ["Zn", 0.4834, 0.6616, 0.9439], ["Ti", 0.205, 0.7299, 0.9352], ["O", 0.6715, 0.8222, 0.9593], ["Ti", 0.7703, 0.0918, 0.8773], ["O", 0.5209, 0.5161, 0.6462], ["O", 0.5113, 0.2136, 0.9131], ["Zn", 0.3056, 0.4882, 0.8941], ["Ti", 0.5277, 0.3949, 0.9308], ["O", 0.5244, 0.0244, 0.9606], ["Ti", 0.7072, 0.1014, 0.7331], ["O", 0.17, 0.1277, 0.8996], ["O", 0.9878, 0.8514, 0.9085], ["O", 0.0161, 0.6723, 0.8009], ["O", 0.837, 0.6718, 0.6497], ["O", 0.1223, 0.2277, 0.7561], ["Ti", 0.4886, 0.5488, 0.7246], ["O", 0.1246, 0.8272, 0.855], ["O", 0.989, 0.5301, 0.6469], ["Zn", 0.1481, 0.3302, 0.6879], ["O", 0.9932, 0.47, 0.9601], ["Ti", 0.8283, 0.4992, 0.6675], ["O", 0.9057, 0.2953, 0.7384], ["O", 0.5404, 0.3478, 0.8569], ["O", 0.2925, 0.8904, 0.9141], ["O", 0.018, 0.1379, 0.6975], ["O", 0.9455, 0.285, 0.8624], ["Zn", 0.8798, 0.4867, 0.7837], ["Ti", 0.0698, 0.1997, 0.8827], ["Zn", 0.4572, 0.3429, 0.6712], ["O", 0.3158, 0.8208, 0.6896], ["O", 0.672, 0.691, 0.7404], ["O", 0.9294, 0.1524, 0.9109], ["O", 0.633, 0.233, 0.7415], ["Ti", 0.9883, 0.3122, 0.9393], ["O", 0.2073, 0.3585, 0.648], ["Ti", 0.987, 0.6679, 0.8415], ["O", 0.3221, 0.6789, 0.9583], ["Zn", 0.0081, 0.8488, 0.665], ["Zn", 0.2925, 0.3852, 0.775], ["O", 0.973, 0.9897, 0.6458], ["Zn", 0.3672, 0.5351, 0.6645], ["Zn", 0.6726, 0.9823, 0.9446], ["O", 0.8498, 0.3515, 0.914], ["O", 0.1573, 0.9673, 0.6925], ["O", 0.4029, 0.4003, 0.909], ["O", 0.2893, 0.1311, 0.7388], ["Ti", 0.416, 0.0543, 0.7455], ["O", 0.8228, 0.1732, 0.9608], ["O", 0.8181, 0.3819, 0.6971], ["Zn", 0.3099, 0.9066, 0.8347], ["O", 0.9841, 0.9834, 0.9591], ["O", 0.3541, 0.3923, 0.6993], ["Ti", 0.8689, 0.0318, 0.6714], ["O", 0.1072, 0.5655, 0.7553], ["Zn", 0.184, 0.9529, 0.8899], ["Ti", 0.8061, 0.8604, 0.7338], ["O", 0.0546, 0.6227, 0.9098], ["O", 0.2164, 0.3595, 0.8575], ["O", 0.5059, 0.5108, 0.9601], ["O", 0.3609, 0.0521, 0.8606], ["O", 0.4108, 0.3601, 0.8025], ["O", 0.3304, 0.1704, 0.9591], ["O", 0.498, 0.0033, 0.6499], ["Ti", 0.5267, 0.3176, 0.7833], ["O", 0.9941, 0.9146, 0.7418]]}, "structure_after_r2scan": {"lattice_angstrom": [[9.567, 5.524, 0.0], [-9.567, 5.524, 0.0], [0.0, 0.0, 46.154]], "sites_fractional": [["Ga", 0.0003, 0.5032, 0.6074], ["Ga", 0.1682, 0.8323, 0.6071], ["Ga", 0.9997, 0.0029, 0.6062], ["Ga", 0.1717, 0.3377, 0.6098], ["Ga", 0.3306, 0.666, 0.6067], ["Ga", 0.336, 0.1674, 0.6096], ["Ga", 0.5038, 0.5038, 0.6068], ["Ga", 0.6685, 0.8398, 0.6089], ["Ga", 0.4989, 0.9989, 0.6093], ["Ga", 0.6687, 0.3343, 0.6065], ["Ga", 0.8343, 0.6698, 0.6081], ["Ga", 0.8379, 0.1681, 0.6075], ["N", 0.1657, 0.6668, 0.5929], ["N", 0.3346, 0.0013, 0.5944], ["N", 0.1702, 0.1692, 0.595], ["N", 0.3362, 0.5025, 0.5935], ["N", 0.4993, 0.8342, 0.5946], ["N", 0.5011, 0.3336, 0.5943], ["N", 0.6708, 0.6734, 0.5942], ["N", 0.8339, 0.0021, 0.5929], ["N", 0.6677, 0.1656, 0.5946], ["N", 0.8334, 0.5034, 0.5936], ["N", 0.0015, 0.8349, 0.5943], ["N", 0.0035, 0.337, 0.5949], ["Ga", 0.1666, 0.6667, 0.5512], ["Ga", 0.3339, 0.0006, 0.5521], ["Ga", 0.1679, 0.1677, 0.5523], ["Ga", 0.3334, 0.5001, 0.5517], ["Ga", 0.5002, 0.8337, 0.5521], ["Ga", 0.4996, 0.333, 0.5519], ["Ga", 0.6676, 0.6682, 0.5519], ["Ga", 0.8329, 0.9999, 0.5513], ["Ga", 0.6665, 0.1658, 0.552], ["Ga", 0.8335, 0.5009, 0.5515], ["Ga", 0.0, 0.8332, 0.5518], ["Ga", 0.001, 0.3339, 0.5522], ["N", 0.0, 0.5, 0.5378], ["N", 0.1667, 0.8333, 0.5378], ["N", 0.0, 0.0, 0.5378], ["N", 0.1667, 0.3333, 0.5378], ["N", 0.3333, 0.6667, 0.5378], ["N", 0.3333, 0.1667, 0.5378], ["N", 0.5, 0.5, 0.5378], ["N", 0.6667, 0.8333, 0.5378], ["N", 0.5, 0.0, 0.5378], ["N", 0.6667, 0.3333, 0.5378], ["N", 0.8333, 0.6667, 0.5378], ["N", 0.8333, 0.1667, 0.5378], ["Ga", 0.0, 0.5, 0.4954], ["Ga", 0.1667, 0.8333, 0.4954], ["Ga", 0.0, 0.0, 0.4954], ["Ga", 0.1667, 0.3333, 0.4954], ["Ga", 0.3333, 0.6667, 0.4954], ["Ga", 0.3333, 0.1667, 0.4954], ["Ga", 0.5, 0.5, 0.4954], ["Ga", 0.6667, 0.8333, 0.4954], ["Ga", 0.5, 0.0, 0.4954], ["Ga", 0.6667, 0.3333, 0.4954], ["Ga", 0.8333, 0.6667, 0.4954], ["Ga", 0.8333, 0.1667, 0.4954], ["N", 0.1667, 0.6667, 0.4815], ["N", 0.3333, 1.0, 0.4815], ["N", 0.1667, 0.1667, 0.4815], ["N", 0.3333, 0.5, 0.4815], ["N", 0.5, 0.8333, 0.4815], ["N", 0.5, 0.3333, 0.4815], ["N", 0.6667, 0.6667, 0.4815], ["N", 0.8333, 1.0, 0.4815], ["N", 0.6667, 0.1667, 0.4815], ["N", 0.8333, 0.5, 0.4815], ["N", 0.0, 0.8333, 0.4815], ["N", 1.0, 0.3333, 0.4815], ["Ga", 0.1667, 0.6667, 0.4391], ["Ga", 0.3333, 1.0, 0.4391], ["Ga", 0.1667, 0.1667, 0.4391], ["Ga", 0.3333, 0.5, 0.4391], ["Ga", 0.5, 0.8333, 0.4391], ["Ga", 0.5, 0.3333, 0.4391], ["Ga", 0.6667, 0.6667, 0.4391], ["Ga", 0.8333, 1.0, 0.4391], ["Ga", 0.6667, 0.1667, 0.4391], ["Ga", 0.8333, 0.5, 0.4391], ["Ga", 0.0, 0.8333, 0.4391], ["Ga", 1.0, 0.3333, 0.4391], ["N", 0.0, 0.5, 0.4252], ["N", 0.1667, 0.8333, 0.4252], ["N", 0.0, 0.0, 0.4252], ["N", 0.1667, 0.3333, 0.4252], ["N", 0.3333, 0.6667, 0.4252], ["N", 0.3333, 0.1667, 0.4252], ["N", 0.5, 0.5, 0.4252], ["N", 0.6667, 0.8333, 0.4252], ["N", 0.5, 0.0, 0.4252], ["N", 0.6667, 0.3333, 0.4252], ["N", 0.8333, 0.6667, 0.4252], ["N", 0.8333, 0.1667, 0.4252], ["Ga", 0.0, 0.5, 0.3828], ["Ga", 0.1667, 0.8333, 0.3828], ["Ga", 0.0, 0.0, 0.3828], ["Ga", 0.1667, 0.3333, 0.3828], ["Ga", 0.3333, 0.6667, 0.3828], ["Ga", 0.3333, 0.1667, 0.3828], ["Ga", 0.5, 0.5, 0.3828], ["Ga", 0.6667, 0.8333, 0.3828], ["Ga", 0.5, 0.0, 0.3828], ["Ga", 0.6667, 0.3333, 0.3828], ["Ga", 0.8333, 0.6667, 0.3828], ["Ga", 0.8333, 0.1667, 0.3828], ["N", 0.1667, 0.6667, 0.369], ["N", 0.3333, 1.0, 0.369], ["N", 0.1667, 0.1667, 0.369], ["N", 0.3333, 0.5, 0.369], ["N", 0.5, 0.8333, 0.369], ["N", 0.5, 0.3333, 0.369], ["N", 0.6667, 0.6667, 0.369], ["N", 0.8333, 1.0, 0.369], ["N", 0.6667, 0.1667, 0.369], ["N", 0.8333, 0.5, 0.369], ["N", 0.0, 0.8333, 0.369], ["N", 1.0, 0.3333, 0.369], ["H", 0.3333, 1.0, 0.3469], ["H", 0.1667, 0.1667, 0.3469], ["H", 0.3333, 0.5, 0.3469], ["H", 0.5, 0.8333, 0.3469], ["H", 0.6667, 0.6667, 0.3469], ["H", 0.6667, 0.1667, 0.3469], ["H", 0.8333, 0.5, 0.3469], ["H", 0.0, 0.8333, 0.3469], ["H", 1.0, 0.3333, 0.3469], ["Ga", 0.9993, 0.4959, 0.0], ["Ga", 0.163, 0.8291, 0.0015], ["Ga", 0.996, 0.9969, 0.9997], ["Ga", 0.1627, 0.3292, 0.9999], ["Ga", 0.3284, 0.6671, 0.9991], ["Ga", 0.3322, 0.1652, 0.9995], ["Ga", 0.4998, 0.4984, 0.9998], ["Ga", 0.6661, 0.8297, 0.0002], ["Ga", 0.5019, 0.0019, 0.0001], ["Ga", 0.6655, 0.3351, 0.9998], ["Ga", 0.8341, 0.6666, 0.0], ["Ga", 0.831, 0.1675, 0.0011], ["N", 0.1638, 0.6627, 0.0146], ["N", 0.3322, 0.9981, 0.0134], ["N", 0.1642, 0.1633, 0.0134], ["N", 0.3307, 0.4991, 0.0124], ["N", 0.4991, 0.8318, 0.0132], ["N", 0.4974, 0.3318, 0.0139], ["N", 0.6669, 0.6647, 0.014], ["N", 0.8309, 0.999, 0.0137], ["N", 0.666, 0.1694, 0.0146], ["N", 0.8344, 0.5008, 0.0136], ["N", 0.9984, 0.8333, 0.0143], ["N", 0.9993, 0.3309, 0.0147], ["Ga", 0.1664, 0.6657, 0.0564], ["Ga", 0.3335, 0.0001, 0.056], ["Ga", 0.1664, 0.1662, 0.0559], ["Ga", 0.3328, 0.5, 0.0555], ["Ga", 0.4998, 0.8331, 0.0558], ["Ga", 0.4998, 0.3331, 0.0561], ["Ga", 0.6669, 0.6664, 0.0562], ["Ga", 0.8332, 0.9999, 0.0561], ["Ga", 0.6666, 0.1674, 0.0564], ["Ga", 0.8337, 0.5002, 0.0559], ["Ga", 0.9996, 0.8334, 0.0564], ["Ga", 0.0001, 0.3333, 0.0565], ["N", 0.0, 0.5, 0.0701], ["N", 0.1667, 0.8333, 0.0701], ["N", 0.0, 0.0, 0.0701], ["N", 0.1667, 0.3333, 0.0701], ["N", 0.3333, 0.6667, 0.0701], ["N", 0.3333, 0.1667, 0.0701], ["N", 0.5, 0.5, 0.0701], ["N", 0.6667, 0.8333, 0.0701], ["N", 0.5, 0.0, 0.0701], ["N", 0.6667, 0.3333, 0.0701], ["N", 0.8333, 0.6667, 0.0701], ["N", 0.8333, 0.1667, 0.0701], ["Ga", 0.0, 0.5, 0.1125], ["Ga", 0.1667, 0.8333, 0.1125], ["Ga", 0.0, 0.0, 0.1125], ["Ga", 0.1667, 0.3333, 0.1125], ["Ga", 0.3333, 0.6667, 0.1125], ["Ga", 0.3333, 0.1667, 0.1125], ["Ga", 0.5, 0.5, 0.1125], ["Ga", 0.6667, 0.8333, 0.1125], ["Ga", 0.5, 0.0, 0.1125], ["Ga", 0.6667, 0.3333, 0.1125], ["Ga", 0.8333, 0.6667, 0.1125], ["Ga", 0.8333, 0.1667, 0.1125], ["N", 0.1667, 0.6667, 0.1264], ["N", 0.3333, 1.0, 0.1264], ["N", 0.1667, 0.1667, 0.1264], ["N", 0.3333, 0.5, 0.1264], ["N", 0.5, 0.8333, 0.1264], ["N", 0.5, 0.3333, 0.1264], ["N", 0.6667, 0.6667, 0.1264], ["N", 0.8333, 1.0, 0.1264], ["N", 0.6667, 0.1667, 0.1264], ["N", 0.8333, 0.5, 0.1264], ["N", 0.0, 0.8333, 0.1264], ["N", 1.0, 0.3333, 0.1264], ["Ga", 0.1667, 0.6667, 0.1688], ["Ga", 0.3333, 1.0, 0.1688], ["Ga", 0.1667, 0.1667, 0.1688], ["Ga", 0.3333, 0.5, 0.1688], ["Ga", 0.5, 0.8333, 0.1688], ["Ga", 0.5, 0.3333, 0.1688], ["Ga", 0.6667, 0.6667, 0.1688], ["Ga", 0.8333, 1.0, 0.1688], ["Ga", 0.6667, 0.1667, 0.1688], ["Ga", 0.8333, 0.5, 0.1688], ["Ga", 0.0, 0.8333, 0.1688], ["Ga", 1.0, 0.3333, 0.1688], ["N", 0.0, 0.5, 0.1827], ["N", 0.1667, 0.8333, 0.1827], ["N", 0.0, 0.0, 0.1827], ["N", 0.1667, 0.3333, 0.1827], ["N", 0.3333, 0.6667, 0.1827], ["N", 0.3333, 0.1667, 0.1827], ["N", 0.5, 0.5, 0.1827], ["N", 0.6667, 0.8333, 0.1827], ["N", 0.5, 0.0, 0.1827], ["N", 0.6667, 0.3333, 0.1827], ["N", 0.8333, 0.6667, 0.1827], ["N", 0.8333, 0.1667, 0.1827], ["Ga", 0.0, 0.5, 0.2251], ["Ga", 0.1667, 0.8333, 0.2251], ["Ga", 0.0, 0.0, 0.2251], ["Ga", 0.1667, 0.3333, 0.2251], ["Ga", 0.3333, 0.6667, 0.2251], ["Ga", 0.3333, 0.1667, 0.2251], ["Ga", 0.5, 0.5, 0.2251], ["Ga", 0.6667, 0.8333, 0.2251], ["Ga", 0.5, 0.0, 0.2251], ["Ga", 0.6667, 0.3333, 0.2251], ["Ga", 0.8333, 0.6667, 0.2251], ["Ga", 0.8333, 0.1667, 0.2251], ["N", 0.1667, 0.6667, 0.239], ["N", 0.3333, 1.0, 0.239], ["N", 0.1667, 0.1667, 0.239], ["N", 0.3333, 0.5, 0.239], ["N", 0.5, 0.8333, 0.239], ["N", 0.5, 0.3333, 0.239], ["N", 0.6667, 0.6667, 0.239], ["N", 0.8333, 1.0, 0.239], ["N", 0.6667, 0.1667, 0.239], ["N", 0.8333, 0.5, 0.239], ["N", 0.0, 0.8333, 0.239], ["N", 1.0, 0.3333, 0.239], ["H", 0.3333, 1.0, 0.2611], ["H", 0.1667, 0.1667, 0.2611], ["H", 0.3333, 0.5, 0.2611], ["H", 0.5, 0.8333, 0.2611], ["H", 0.6667, 0.6667, 0.2611], ["H", 0.6667, 0.1667, 0.2611], ["H", 0.8333, 0.5, 0.2611], ["H", 0.0, 0.8333, 0.2611], ["H", 1.0, 0.3333, 0.2611], ["O", 0.3028, 0.6556, 0.6465], ["Zn", 0.8906, 0.8648, 0.8723], ["O", 0.3621, 0.1629, 0.6497], ["Ti", 0.1843, 0.7254, 0.7786], ["O", 0.6534, 0.9141, 0.8608], ["O", 0.1797, 0.4216, 0.8008], ["O", 0.7859, 0.0032, 0.7486], ["O", 0.3773, 0.5451, 0.7501], ["Zn", 0.8475, 0.5149, 0.9391], ["O", 0.8431, 0.1558, 0.6476], ["O", 0.6932, 0.5107, 0.912], ["O", 0.5265, 0.9727, 0.743], ["Ti", 0.5228, 0.1913, 0.8733], ["O", 0.1487, 0.7979, 0.9624], ["Zn", 0.1583, 0.1456, 0.9415], ["Zn", 0.6713, 0.6891, 0.6687], ["O", 0.1281, 0.4974, 0.6958], ["Zn", 0.678, 0.1661, 0.6647], ["O", 0.6949, 0.3932, 0.8015], ["O", 0.1122, 0.4025, 0.9065], ["O", 0.3101, 0.7902, 0.8062], ["O", 0.858, 0.4861, 0.8612], ["O", 0.1673, 0.8248, 0.6472], ["O", 0.5437, 0.5958, 0.8589], ["O", 0.1073, 0.5586, 0.8508], ["Zn", 0.0916, 0.8189, 0.7231], ["O", 0.847, 0.7047, 0.8497], ["Ti", 0.3297, 0.003, 0.6743], ["O", 0.1239, 0.2926, 0.9601], ["O", 0.4438, 0.0989, 0.7021], ["O", 0.2366, 0.8669, 0.7525], ["Ti", 0.6902, 0.4082, 0.7259], ["O", 0.6665, 0.356, 0.9602], ["O", 0.6586, 0.0558, 0.9081], ["O", 0.6753, 0.858, 0.6488], ["O", 0.9342, 0.0496, 0.8626], ["O", 0.6573, 0.4828, 0.6921], ["Zn", 0.4074, 0.4048, 0.843], ["Ti", 0.1733, 0.669, 0.6725], ["O", 0.8531, 0.5233, 0.7441], ["Ti", 0.9821, 0.4621, 0.8867], ["O", 0.7314, 0.7963, 0.9043], ["O", 0.9249, 0.3543, 0.8064], ["Ti", 0.5819, 0.7473, 0.88], ["O", 0.5462, 0.4141, 0.7476], ["Zn", 0.3873, 0.0493, 0.9394], ["O", 0.6983, 0.341, 0.6467], ["Zn", 0.7693, 0.3228, 0.8317], ["O", 0.4276, 0.6808, 0.904], ["Ti", 0.8659, 0.8235, 0.9362], ["Zn", 0.517, 0.8524, 0.6766], ["O", 0.4452, 0.1273, 0.7826], ["Zn", 0.0144, 0.308, 0.7726], ["O", 0.8185, 0.8611, 0.6938], ["Ti", 0.087, 0.4028, 0.8333], ["O", 0.7014, 0.049, 0.6948], ["O", 0.0158, 0.6537, 0.6973], ["Zn", 0.6933, 0.5361, 0.8698], ["Ti", 0.991, 0.4736, 0.7233], ["O", 0.8467, 0.6781, 0.9594], ["O", 0.6697, 0.1726, 0.858], ["Zn", 0.6762, 0.2128, 0.936], ["O", 0.5079, 0.6774, 0.6931], ["Ti", 0.1244, 0.1035, 0.7307], ["Zn", 0.4835, 0.6597, 0.9438], ["Ti", 0.2094, 0.7315, 0.9349], ["O", 0.6712, 0.8205, 0.9594], ["Ti", 0.7684, 0.0887, 0.8768], ["O", 0.5204, 0.515, 0.6463], ["O", 0.5142, 0.2138, 0.9132], ["Zn", 0.3061, 0.4838, 0.8941], ["Ti", 0.5312, 0.395, 0.9307], ["O", 0.525, 0.0221, 0.9606], ["Ti", 0.7057, 0.0988, 0.7331], ["O", 0.1653, 0.1251, 0.8995], ["O", 0.9859, 0.8475, 0.9084], ["O", 0.0177, 0.6726, 0.8011], ["O", 0.837, 0.671, 0.6499], ["O", 0.1238, 0.2276, 0.7563], ["Ti", 0.4892, 0.5493, 0.7247], ["O", 0.1263, 0.8252, 0.8552], ["O", 0.9903, 0.5306, 0.647], ["Zn", 0.1477, 0.3285, 0.6878], ["O", 0.9919, 0.4674, 0.9603], ["Ti", 0.8297, 0.499, 0.6675], ["O", 0.904, 0.2942, 0.7389], ["O", 0.5411, 0.3451, 0.8569], ["O", 0.2933, 0.8918, 0.914], ["O", 0.0179, 0.1367, 0.6978], ["O", 0.9454, 0.2839, 0.8624], ["Zn", 0.8821, 0.4875, 0.7836], ["Ti", 0.0666, 0.1999, 0.883], ["Zn", 0.4565, 0.3419, 0.6712], ["O", 0.3157, 0.8196, 0.6897], ["O", 0.6738, 0.6896, 0.7401], ["O", 0.9265, 0.151, 0.9116], ["O", 0.6312, 0.2316, 0.7413], ["Ti", 0.9875, 0.3093, 0.9393], ["O", 0.2065, 0.3579, 0.6481], ["Ti", 0.9878, 0.6674, 0.8415], ["O", 0.3237, 0.6788, 0.9586], ["Zn", 0.0091, 0.8478, 0.665], ["Zn", 0.2949, 0.3858, 0.7749], ["O", 0.9747, 0.9898, 0.646], ["Zn", 0.367, 0.5342, 0.6645], ["Zn", 0.6728, 0.9803, 0.9442], ["O", 0.852, 0.3523, 0.9141], ["O", 0.1582, 0.9658, 0.6926], ["O", 0.4039, 0.3968, 0.9091], ["O", 0.2896, 0.1297, 0.7389], ["Ti", 0.4177, 0.0561, 0.7455], ["O", 0.8222, 0.1707, 0.9609], ["O", 0.8201, 0.3826, 0.6972], ["Zn", 0.3113, 0.9036, 0.8351], ["O", 0.9834, 0.9806, 0.9591], ["O", 0.3546, 0.3924, 0.6995], ["Ti", 0.8696, 0.0302, 0.6713], ["O", 0.1045, 0.5624, 0.7559], ["Zn", 0.1825, 0.9515, 0.8898], ["Ti", 0.8066, 0.8603, 0.7338], ["O", 0.0616, 0.6208, 0.9098], ["O", 0.2158, 0.3566, 0.8575], ["O", 0.5062, 0.5088, 0.9601], ["O", 0.3616, 0.05, 0.8609], ["O", 0.4119, 0.3597, 0.8025], ["O", 0.328, 0.1661, 0.9593], ["O", 0.4979, 0.0014, 0.6499], ["Ti", 0.5284, 0.3183, 0.7831], ["O", 0.9952, 0.9155, 0.7419]]}, "definitions": "The barrier for holes is the channel's valence edge less the insulator's, and that for electrons is the insulator's conduction edge less the channel's. By our own rule, the glass's valence edge passes over one filled level for every 20 anions, which in oxides usually puts it 0.2 to 0.7 eV under the highest, and with nitrogen can put it further. Its conduction edge passes over up to as many empty levels that are spread over fewer than ten atoms.", "run_times": ["r²SCAN and HSE06 on the channel's crystal (4 atoms): 11 s on 16 vCPUs (Intel Xeon).", "melt, quench and vibrations of the glass with PET-MAD, 6 runs (115 atoms): 2,276 to 3,147 s each on 4 vCPUs (AMD EPYC).", "r²SCAN relaxation of the glass in the DFT code, 6 runs (115 atoms): 285 to 706 s each on 16 vCPUs (AMD EPYC, Intel Xeon).", "levels of the glass in the DFT code, once with HSE06 and twice with dielectric-dependent PBE0, 6 runs (115 atoms): 351 to 687 s each on 16 vCPUs (AMD EPYC, Intel Xeon).", "melt and quench of the insulator on the channel with PET-MAD, 10 runs (297 atoms): 748 to 1,887 s each on 16 vCPUs (AMD EPYC, Intel Xeon).", "r²SCAN relaxation of the stack in the DFT code, 10 runs (387 atoms): 408 to 1,286 s each on 16 vCPUs (Intel Xeon)."]}